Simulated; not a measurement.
{"formula": "YbMgPd", "space_group": "Pnma", "property": "orbital make-up of the electronic states", "method": {"name": "r²SCAN, with Löwdin's projections of the states", "program": "our DFT code", "known_error": "In our tests on 61 crystals, our DFT code and VASP agreed within 0.05 eV on a centre and 1 point on a share nine times in ten, but another choice of orbitals often changes a share by 10 to 60% of itself, and typically moves a centre by 0.1 eV, or by 0.3 for an early metal's d and 0.7 for a metal's p."}, "notes": ["Our DFT code projects the states on free atoms' orbitals, made orthogonal by Löwdin's method, and our own script averages over energy, so counts and shares are approximate.", "A shell's centre is the mean energy of the middle 80% of its filled states, over all its element's atoms, and its marks are the means around their 10% and 90% points. Its count includes its share of the bonds, so a formally empty shell has one too.", "Energies are from the Fermi level, and states are counted down to −12 eV, or −17 for Yb 5d. A shell may have gaps between its marks, so its centre is a mean and needn't be a level. Weight in a distant band can pull a mark far out, and the centre too.", "Densities of states are of both spins, and are converged to about 5%, except beside narrow peaks and in dips. Those at the Fermi level are averaged over about 0.1 eV, so beside a steep edge they take in its tail.", "The rest of the states lies in shells that aren't named, such as most elements' outer s, or in no orbital, as between the atoms. Most metals' empty p shells aren't projected on, so their neighbours' counts and shares take in part of that weight.", "The d shell of Yb is wide enough to take in part of the neighbours' states, so its weight in the filled states and at the Fermi level can be too high.", "These states are calculated without spin–orbit coupling, which would split Yb 4f.", "The remaining notes are on the crystal's structure and ground state.", "r²SCAN binds trivalent Yb too weakly, by about 0.6 eV for each Yb atom beyond its usual error, and divalent YbCl₂ by 0.4, in our tests against measurement. It also puts Yb's filled 4f levels too high, which narrows the gap of a compound of divalent Yb or closes it."], "caution": "The crystal's structure or ground state is in some doubt; see the notes after the results.", "values": {"filled_shells": {"Yb 5d": {"electrons_per_atom": 1.9, "centre_eV": -2.42, "lower_mark_eV": -4.5, "upper_mark_eV": -0.4}, "Yb 4f": {"electrons_per_atom": 13.7, "centre_eV": -0.3, "lower_mark_eV": -0.4, "upper_mark_eV": -0.2}, "Pd 4d": {"electrons_per_atom": 9.5, "centre_eV": -3.32, "lower_mark_eV": -3.9, "upper_mark_eV": -2.7}}, "states_at_the_fermi_level_per_eV_per_atom": 0.72, "mean_states_per_eV_per_atom_in_ranges_from_the_fermi_level": {"−1.5 to 0 eV": 3.38, "−0.3 to 0 eV": null, "0 to 0.3 eV": 0.6, "0 to 1.5 eV": 0.6}, "shares_at_the_fermi_level_percent": {"Yb 4f": 45, "Yb 5d": 24, "Pd 4d": 5, "the rest": 26}, "states_at_the_fermi_level_per_eV_per_atom_of_its_element": {"Yb 5d": 0.51, "Yb 4f": 0.97, "Pd 4d": 0.11}}, "structure": {"cell": {"a": 7.201, "b": 4.221, "c": 8.493}, "sites": [["Yb", "4c", 0.0344, 0.25, 0.1752], ["Mg", "4c", 0.1379, 0.25, 0.5597], ["Pd", "4c", 0.2613, 0.25, 0.8717]], "relaxed_in": "r²SCAN", "starting_structure": "a measured one from the Crystallography Open Database"}, "ground_state": {"method": "r²SCAN", "program": "our DFT code", "energy_above_hull_meV_per_atom": 0, "magnetic_order": "none"}, "notes_on_the_results": {"notes": ["No value is given for the mean density of states from −0.3 to 0 eV, since the k-mesh may be too coarse for it.", "Within 1.5 eV of the Fermi level the density of states, per eV and atom and averaged over about 0.1 eV, is highest (21.42) at −0.30 eV. It stays above half of that from −0.42 to −0.23 eV. Within 1.5 eV of the Fermi level it is lowest (0.34) at −1.35 eV.", "The remaining notes are on the crystal's structure and ground state.", "Learned potentials relaxed some other structures of this formula and put them higher, and DFT didn't calculate them, so one may still be lower."]}, "run_times": {"this_property": ["Our DFT code, r²SCAN single point with density of states (12 atoms, 225 k-points, 1,152-point k-mesh for the density of states): 42 s on 16 vCPUs (AMD EPYC)."]}}